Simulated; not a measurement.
{"formula": "K2NaZnB5O10", "space_group": "C2/c", "property": "Bader charges", "method": {"name": "r²SCAN, with Bader's analysis of the density", "program": "our DFT code", "known_error": "In our tests on over 100 crystals, our DFT code's and VASP's mean charges of an element differed by 0.01 e in the median, and by about 0.3 e at most, in perchlorates, where our DFT code's match a calculation with all the electrons."}, "notes": ["Sites are numbered by element in the order of the structure's list, and are given only where an element's atoms differ by 0.05 e or more.", "A Bader charge is not an oxidation state: in a salt it's usually smaller, and in an alloy it also counts how the atoms share the space.", "Our own script averages the atoms' charges, and gives any maximum of the density on a bond between two like atoms of a non-metal or metalloid to those atoms.", "The remaining notes are on the crystal's structure and ground state.", "The gap in r²SCAN is typically 20 to 30% too narrow, by our tests."], "values": {"mean_charges_e": {"K": 0.88, "Na": 0.9, "Zn": 1.35, "B": 2.41, "O": -1.61}, "charges_of_unlike_sites_e": {"O1": -1.55, "O2": -1.65, "O3": -1.55, "O4": -1.65, "O5": -1.65, "O6": -1.64, "O7": -1.53, "O8": -1.66, "O9": -1.57, "O10": -1.65}, "mean_basin_volumes_Å3": {"K": 20.4, "Na": 9.4, "Zn": 10.9, "B": 1.7, "O": 17.4}}, "structure": {"cell": {"a": 7.948, "b": 12.909, "c": 19.418, "beta": 99.77}, "sites": [["K", "8f", 0.0458, 0.0836, 0.4227], ["K", "8f", 0.0958, 0.4063, 0.9385], ["Na", "4e", 0, 0.3536, 0.25], ["Na", "4e", 0, 0.8547, 0.25], ["Zn", "8f", 0.1988, 0.3442, 0.1108], ["B", "8f", 0.0293, 0.1576, 0.5825], ["B", "8f", 0.1605, 0.3434, 0.4153], ["B", "8f", 0.216, 0.2724, 0.6693], ["B", "8f", 0.2335, 0.1729, 0.2037], ["B", "8f", 0.2361, 0.4606, 0.7055], ["O", "8f", 0.0275, 0.3801, 0.4418], ["O", "8f", 0.0534, 0.2238, 0.6386], ["O", "8f", 0.1253, 0.1234, 0.9473], ["O", "8f", 0.1426, 0.2747, 0.3602], ["O", "8f", 0.174, 0.1221, 0.5563], ["O", "8f", 0.2084, 0.3844, 0.6546], ["O", "8f", 0.2089, 0.1982, 0.1362], ["O", "8f", 0.2367, 0.0684, 0.2236], ["O", "8f", 0.2397, 0.4386, 0.1907], ["O", "8f", 0.2461, 0.2533, 0.7442]], "relaxed_in": "r²SCAN", "starting_structure": "a calculated one from the Materials Project"}, "ground_state": {"method": "r²SCAN", "program": "our DFT code", "energy_above_hull_meV_per_atom": 1, "magnetic_order": "none"}, "run_times": {"this_property": ["Our DFT code, r²SCAN single point with Bader charges (76 atoms, 42 k-points): 67 s on 16 vCPUs (AMD EPYC)."]}}